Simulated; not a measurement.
{"formula": "Sc4BiSb2Se", "space_group": "P2/m", "property": "plasma frequency and Fermi velocity", "method": {"name": "r²SCAN", "program": "The DFT code and BoltzTraP2 26.3.1", "known_error": "In our tests on 28 metals, its plasma frequencies missed the measured ones by 13% in the median and were mostly too high, most of all in the magnets Fe and FeSn, at 1.7 and 2.6 times the measured."}, "notes": ["BoltzTraP2 interpolated the bands from 732 irreducible k-points. The sums over the Fermi surface are at 300 K, without spin–orbit coupling. The plasma frequency is Drude's, unscreened. All electrons are taken to have one mean free path λ, which isn't calculated. Correlations that make electrons heavier are left out."], "values": {"plasma_frequency_eV": 3.4, "rms_fermi_velocity_1e5_m_per_s": 5.99, "resistivity_times_mean_free_path_1e-16_ohm_m2": 25.7, "lowest_plasma_frequency_eV": 3.34, "highest_plasma_frequency_eV": 3.44, "resistivity_times_mean_free_path_along_best_axis_1e-16_ohm_m2": 25.0, "resistivity_times_mean_free_path_along_worst_axis_1e-16_ohm_m2": 26.3}, "structure": {"cell": {"a": 7.125, "b": 4.111, "c": 7.134, "beta": 109.38}, "sites": [["Sc", "2m", 0.2473, 0, 0.7426], ["Sc", "2n", 0.2513, 0.5, 0.2582], ["Bi", "1a", 0, 0, 0], ["Sb", "1e", 0.5, 0.5, 0], ["Sb", "1g", 0.5, 0, 0.5], ["Se", "1f", 0, 0.5, 0.5]], "relaxed_in": "r²SCAN", "starting_structure": "a calculated one from the Alexandria database"}, "ground_state": {"method": "r²SCAN", "program": "dft", "energy_above_hull_meV_per_atom": 33, "magnetic_order": "none"}, "notes_on_the_results": {"notes": ["The plasma frequency is 3.44 eV along b, 3.41 at 13° from [10−1] and 3.34 at 13° from [101], with a root mean square of 3.40. On their own k-mesh, these sums have 0.30 states per eV and atom at the Fermi level.", "The resistivity times λ is 25.0 × 10⁻¹⁶ Ω m² along b, 25.8 at 7° from the normal to the bc plane and 26.3 at 7° from c, with a harmonic mean of 25.7."]}, "run_times": {"this_property": ["r²SCAN single point with band energies, 5 runs (8 atoms, 240 k-points): from 8 s (bands at 113 k-points) to 26 s (bands at 732 k-points) on 16 vCPUs, summing to 77 s.", "BoltzTraP2, band interpolation and Boltzmann transport, 3 runs (8 atoms, 6 bands): from 4 s (113 irreducible k-points) to 6 s (732 irreducible k-points) on 4 vCPUs (AMD EPYC), summing to 14 s.", "Together these used 21 vCPU-minutes."]}}